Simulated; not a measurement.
{"material": "amorphous MgAl₂O₄", "defect": "Sb in place of Al", "method": "These results are calculated by density functional theory, in the hybrid HSE06 unless a key names another functional. The film is modelled by 6 periodic cells, with no surface, which were chosen from 8 for a low energy and a wide gap. First the learned potential PET-MAD-S 1.6 quenched them from the melt at about 60 K/ps, with springs to keep hot anions from pairing. r²SCAN then aged each by keeping whichever of over 100 local disturbances lowered it, and r²SCAN+rVV10 relaxed it to zero stress. Plain r²SCAN then relaxed its atoms once more. Each site is a random Al atom of a cell. The film only relaxes about the defect, and isn't melted or annealed with it, so an impurity that was there during growth may be bonded otherwise. Our plane-wave PAW DFT code relaxed each charge at fixed volume and spin, first in r²SCAN (500 eV) from distorted starts and from the neighbouring charges' structures, and then in HSE06 (450 eV) from the best of those, at the k-point (¼, ¼, ¼), with Γ too for the band edges. Spin–orbit coupling and zero-point motion are left out. Charged cells have Kumagai and Oba's correction, and vertical levels that of Gake et al., both in our own code, with the film's dielectric constants from perturbation theory in r²SCAN, at Γ in one to three of its cells.", "known_error": "In our tests, mostly on vacancies, H and main-group guests in oxides and nitrides, a site's thermodynamic level in HSE06 moved by 0.05 eV in VASP at the same structures (root mean square), by 0.2 in a cell four times as large, and by 0.2 with 60% more starts, which moved a mean of six sites by 0.1. Most hardly moved, and a few by 1 eV or more. Those starts moved HSE06's vertical levels by 0.4 eV, and formation energies in both HSE06 and r²SCAN by 0.2, apart from two sites in Si₃N₄. Where we compared them, HSE06's gaps of such cells lay from about 1.5 eV under measured ones (SiO₂ and AlN) to about 1 over (Nb₂O₅), so whether a level near an edge is in a real film's gap isn't settled.", "check_against_measurements": "In HSE06, eleven vertical levels in amorphous oxides were 0.9 eV from measured absorption, photoemission and detrapping energies (root mean square), which misses our bar of 0.6, though an absorption also has the attraction that these leave out. The error in a change was 1.2 eV, against 2.1 for predicting none. HSE06's thermodynamic levels in two silicate glasses failed against redox potentials in melts: under 80% of pairs were in order, and changes were worse than predicting none. A melt compensates each charge and these cells don't, and the errors follow the defect's charge, by about 1 eV for each unit.", "definitions": "A level is the Fermi level at which two relaxed charges are equal in energy, whatever barrier lies between them. A vertical level keeps the atoms of its first charge, and has no attraction between electron and hole. Each method's edges are its own highest filled and lowest empty levels of the same cell with nothing added. They can be tail states, and they and the film's own traps can lie on the miscoordinated atoms that a fast quench leaves. U is the level at which a charge gains an electron less that at which it loses one. It is given only at sites where every carrier is on or beside the defect, and the spin on the Sb changes in both steps with no bond between anions made or broken, so its mean needn't be the difference of the mean levels. A carrier counts as spread if under about half of it lies in a sphere of 15 atoms' volume. So small a cell can't hold a shallow, hydrogen-like state. A state with no unpaired electron is spin-restricted. Each method has its own state of each charge, which is the lowest that it found, except that one with a spread carrier has to be 0.7 eV lower to count, and one with a carrier trapped elsewhere 0.5 eV. Charges that weren't tried can be lower, as the film itself can trap further carriers. A bond is any contact within 0.45 Å of the covalent radii's sum that no third atom bridges at over 80°. Formation energies have the Fermi level at the method's own valence edge, and exchange atoms with rhombohedral Sb and fcc Al. They leave out what the glass itself gained, where undoing the defect shows a gain. If the Sb held all the change, its formal valence would be the charge plus 3. An atom's spin or share is that in its Voronoi cell.", "charges_tried": ["+2", "+1", "0", "−1"], "site": "4 of 6", "place_angstrom": [9.14, 6.56, 6.67], "bonds_of_the_Al_that_was_there_in_r2scan": "O at 1.80, O at 1.81, O at 1.84, O at 1.87, O at 2.04 Å", "the_host_cells_atoms_by_number_of_bonds_in_r2scan": {"Al": {"4": 17, "5": 12, "6": 1}, "Mg": {"4": 2, "5": 10, "6": 3}, "O": {"3": 31, "4": 28, "5": 1}}, "structure_before_relaxing_made_from_the_r2scan_host": {"lattice_angstrom": [[10.444, 0.222, -0.094], [0.224, 10.214, -0.147], [-0.093, -0.145, 10.696]], "positions_angstrom": {"Al1": [1.56, 7.45, 5.1], "Al2": [9.04, 6.85, 1.68], "Al3": [9.81, 1.46, 1.77], "Al4": [3.2, 3.42, 0.84], "Al5": [8.44, 3.86, 2.87], "Al6": [8.09, 1.88, 8.45], "Al7": [9.81, 1.36, 4.62], "Al8": [7.35, 6.23, 4.12], "Al9": [1.12, 4.91, 5.64], "Al10": [6.88, 1.6, 2.47], "Al11": [9.56, 4.02, 7.74], "Al12": [4.34, 8.57, 5.95], "Al13": [4.89, 1.39, 5.29], "Al14": [9.99, 6.61, 9.59], "Al15": [1.63, 2.19, 6.66], "Al16": [5.8, 3.65, 0.7], "Al17": [0.41, 9.26, 9.66], "Al18": [5.21, 4.76, 3.37], "Al19": [2.48, 5.48, 3.13], "Al20": [4.63, 5.59, 9.39], "Al21": [2.87, 0.14, 8.32], "Al22": [5.43, 0.89, 10.17], "Al23": [9.54, 8.55, 4.09], "Al24": [2.09, 7.3, 8.08], "Al25": [6.61, 6.91, 7.16], "Al26": [8.11, 9.04, 8.88], "Al27": [4.19, 0.54, 2.51], "Al28": [6.11, 6.61, 1.08], "Al29": [0.45, 1.93, 9.69], "Mg30": [7.06, 9.34, 1.25], "Mg31": [1.3, 8.36, 2.09], "Mg32": [10.09, 9.68, 6.64], "Mg33": [7.19, 3.07, 5.45], "Mg34": [5.02, 8.3, 9.54], "Mg35": [2.17, 4.36, 9.06], "Mg36": [2.09, 2.47, 3.36], "Mg37": [4.05, 5.4, 6.24], "Mg38": [6.93, 9.64, 4.4], "Mg39": [0.44, 4.18, 1.06], "Mg40": [4.25, 7.99, 2.67], "Mg41": [4.82, 2.73, 8.03], "Mg42": [2.34, 0.21, 0.55], "Mg43": [2.3, 10.03, 4.06], "Mg44": [2.82, 6.97, 0.18], "O45": [9.09, 5.72, 8.35], "O46": [3.42, 5.05, -0.1], "O47": [1.19, 6.08, 9.14], "O48": [3.03, 9.58, 2.22], "O49": [10.14, 7.71, 5.7], "O50": [7.15, 3.19, 1.75], "O51": [6.05, 5.21, 0.01], "O52": [2.13, 6.29, 6.5], "O53": [0.07, 0.75, 0.32], "O54": [0.87, 3.11, 7.97], "O55": [8.77, 2.72, 4.21], "O56": [1.8, 3.33, 5.32], "O57": [7.84, 7.93, 4.11], "O58": [1.18, 5.92, 4.21], "O59": [5.8, 6.38, 2.85], "O60": [5.37, 2.8, 6.18], "O61": [1.35, 0.5, 9.12], "O62": [10.02, 5.01, 6.24], "O63": [6.7, 9.49, 9.87], "O64": [6.29, 1.48, 4.11], "O65": [3.06, 1.74, 1.6], "O66": [0.76, 8.47, 8.05], "O67": [2.63, 6.87, 2.15], "O68": [5.97, 6.66, 8.73], "O69": [1.65, 8.66, 0.1], "O70": [5.64, 9.43, 2.85], "O71": [3.16, 1.57, 7.33], "O72": [8.26, 0.61, 2.05], "O73": [6.42, 1.73, 8.91], "O74": [8.63, 5.62, 2.92], "O75": [0.89, 8.78, 4.16], "O76": [5.43, 9.94, 5.75], "O77": [9.87, 8.18, 2.36], "O78": [3.94, -0.04, 9.73], "O79": [4.83, 7.7, 0.66], "O80": [3.22, 8.86, 7.28], "O81": [6.76, 4.44, 4.1], "O82": [4.64, 3.85, 2.01], "O83": [7.59, 6.01, 5.95], "O84": [9.02, 10.15, 4.85], "O85": [0.5, 1.07, 3.29], "O86": [0.56, 0.92, 6.05], "O87": [10.03, 6.04, 0.49], "O88": [8.81, 0.24, 8.41], "O89": [9.7, 3.21, 1.79], "O90": [2.01, 4.08, 2.23], "O91": [7.96, 8.05, 7.43], "O92": [8.31, 2.92, 7.04], "O93": [5.66, 0.99, 1.31], "O94": [7.58, 7.48, 1.01], "O95": [4.03, 4.53, 8.05], "O96": [3.52, 1.23, 4.17], "O97": [3.22, 8.22, 4.66], "O98": [5.18, 7.06, 6.16], "O99": [3.52, 7.06, 9.07], "O100": [1.53, 3.05, 10.5], "O101": [9.43, 8.31, 9.82], "O102": [4.6, 2.6, 10.32], "O103": [3.79, 5.1, 4.29], "O104": [9.31, 2.89, 9.31], "Sb105": [9.14, 6.56, 6.67]}}, "gap_in_hse06_ev": 5.07, "gap_in_r2scan_ev": 3.99, "levels": [{"charges": "+2/+1", "above_valence_edge_in_hse06_ev": 1.77, "below_conduction_edge_in_hse06_ev": 3.3, "above_valence_edge_in_r2scan_ev": 0.82}, {"charges": "+1/0", "above_valence_edge_in_hse06_ev": 1.37, "below_conduction_edge_in_hse06_ev": 3.7, "above_valence_edge_in_r2scan_ev": 0.62}, {"charges": "0/−1", "above_valence_edge_in_hse06_ev": 5.09, "below_conduction_edge_in_hse06_ev": -0.02, "above_valence_edge_in_r2scan_ev": 4.19, "notes_on_hse06": ["Here it lies above the conduction edge, so charge −1 is at best metastable."]}, {"charges": "+2/0", "above_valence_edge_in_hse06_ev": 1.57, "below_conduction_edge_in_hse06_ev": 3.5, "above_valence_edge_in_r2scan_ev": 0.72}], "vertical_levels": [{"from_charge": "+2", "to_charge": "+1", "above_valence_edge_in_hse06_ev": 4.0, "below_conduction_edge_in_hse06_ev": 1.07}, {"from_charge": "+1", "to_charge": "+2", "above_valence_edge_in_hse06_ev": -0.46, "below_conduction_edge_in_hse06_ev": 5.53, "notes_on_hse06": ["Here it lies within the valence band."]}, {"from_charge": "+1", "to_charge": "0", "above_valence_edge_in_hse06_ev": 2.72, "below_conduction_edge_in_hse06_ev": 2.35}, {"from_charge": "0", "to_charge": "+1", "above_valence_edge_in_hse06_ev": 0.15, "below_conduction_edge_in_hse06_ev": 4.92}, {"from_charge": "−1", "to_charge": "0", "above_valence_edge_in_hse06_ev": 3.48, "below_conduction_edge_in_hse06_ev": 1.59}], "u_by_charge_in_hse06_ev": {"+1": -0.4, "0": 3.73}, "gained_by_the_glass_itself_in_hse06_ev": 0.19, "gained_by_the_glass_itself_in_r2scan_ev": 0.24, "states_in_hse06": [{"charge": "+2", "unpaired_electrons": 0, "lowest_of_the_charges_tried_at_fermi_levels": "below 1.57 eV", "formation_energy_in_r2scan_ev": 3.72, "correction_included_in_hse06_ev": 1.27, "bonds_of_the_added_Sb": "O at 1.88, O at 1.94, O at 1.96, O at 1.97, O at 2.04, O at 2.45 Å", "unpaired_electrons_tried_in_either_method": [0], "starts": {"HSE06": 1, "r²SCAN": 13}, "largest_force_ev_per_angstrom": 0.016, "relaxed_positions_of_atoms_that_moved_over_0.15_angstrom": {"Al5": [8.58, 3.86, 2.79], "Al9": [1.27, 4.95, 5.65], "Al14": [10.09, 6.67, 9.79], "Al26": [8.09, 9.13, 9.02], "Mg32": [10.15, 9.89, 6.64], "Mg37": [4.57, 4.87, 6.08], "O45": [9.13, 5.74, 8.55], "O49": [10.16, 7.88, 5.6], "O50": [7.1, 3.29, 1.94], "O61": [1.21, 0.36, 8.92], "O62": [10.18, 5.11, 6.41], "O66": [0.48, 8.19, 8.0], "O74": [8.52, 5.6, 3.02], "O81": [6.39, 4.68, 4.57], "O83": [7.74, 6.11, 6.11], "Sb105": [9.35, 6.81, 6.93]}}, {"charge": "+1", "unpaired_electrons": 1, "carriers": "on or beside the defect", "formation_energy_in_r2scan_ev": 4.54, "correction_included_in_hse06_ev": 0.42, "bonds_of_the_added_Sb": "O at 1.92, O at 1.93, O at 1.95, O at 2.11 Å", "atoms_with_most_spin": [{"atom": "Sb105", "spin": 0.35}, {"atom": "O45", "spin": 0.21, "from_the_added_atom_angstrom": 2.1, "bonds": "Al at 1.83, Al at 1.87, Sb at 2.11 Å"}, {"atom": "O49", "spin": 0.15, "from_the_added_atom_angstrom": 2.0, "bonds": "Al at 1.91, Sb at 1.95, Al at 2.02, Mg at 2.18 Å"}], "unpaired_electrons_tried_in_either_method": [1], "starts": {"HSE06": 1, "r²SCAN": 13}, "largest_force_ev_per_angstrom": 0.016, "relaxed_positions_of_atoms_that_moved_over_0.15_angstrom": {"Al6": [7.97, 1.71, 8.35], "Al9": [1.36, 4.93, 5.66], "Al10": [6.87, 1.72, 2.57], "Al11": [9.52, 3.79, 7.8], "Al14": [10.04, 6.54, 9.71], "Al20": [4.51, 5.22, 9.22], "Al23": [9.56, 8.68, 3.97], "Al24": [2.25, 7.28, 8.06], "Al25": [6.43, 6.59, 7.25], "Al26": [7.94, 9.01, 9.07], "Mg30": [7.11, 9.37, 1.41], "Mg32": [10.18, 9.81, 6.6], "Mg35": [1.97, 4.27, 9.08], "Mg37": [4.53, 4.84, 6.28], "Mg44": [3.03, 6.95, 0.18], "O45": [9.12, 5.43, 8.6], "O49": [10.2, 7.89, 5.58], "O50": [7.09, 3.37, 1.94], "O54": [0.79, 2.93, 8.02], "O62": [10.21, 4.98, 6.35], "O63": [6.78, 9.69, 10.2], "O68": [5.81, 5.16, 7.95], "O71": [3.16, 1.43, 7.26], "O73": [6.31, 1.64, 8.82], "O80": [3.35, 8.77, 7.39], "O81": [6.53, 4.71, 4.5], "O83": [7.79, 6.3, 6.09], "O88": [8.59, 0.03, 8.22], "O91": [6.81, 7.9, 8.33], "O93": [5.62, 1.21, 1.43], "O95": [3.53, 4.23, 7.98], "O98": [5.25, 6.99, 6.04], "O99": [3.78, 6.89, 9.0], "O104": [9.21, 2.62, 9.27], "Sb105": [9.48, 6.67, 6.92]}}, {"charge": "0", "unpaired_electrons": 0, "carriers": "on or beside the defect", "lowest_of_the_charges_tried_at_fermi_levels": "above 1.57 eV", "formation_energy_in_r2scan_ev": 5.16, "bonds_of_the_added_Sb": "O at 1.96, O at 1.97, O at 2.01, O at 2.35 Å", "unpaired_electrons_tried_in_either_method": [0, 2], "starts": {"HSE06": 1, "r²SCAN": 32}, "largest_force_ev_per_angstrom": 0.012, "relaxed_positions_of_atoms_that_moved_over_0.15_angstrom": {"Al6": [7.96, 1.63, 8.31], "Al11": [9.48, 3.77, 7.86], "Al14": [10.01, 6.48, 9.69], "Al17": [0.49, 9.11, 9.66], "Al20": [4.48, 5.18, 9.21], "Al23": [9.57, 8.67, 3.97], "Al24": [2.24, 7.27, 8.05], "Al25": [6.4, 6.54, 7.22], "Al26": [7.94, 8.93, 9.04], "Al29": [0.4, 1.79, 9.73], "Mg30": [7.16, 9.34, 1.39], "Mg35": [1.91, 4.27, 9.08], "Mg37": [4.42, 4.84, 6.28], "Mg44": [3.0, 6.92, 0.17], "O45": [9.13, 5.25, 8.76], "O46": [3.31, 4.95, -0.14], "O49": [10.21, 7.86, 5.52], "O50": [7.09, 3.34, 1.9], "O53": [0.05, 0.58, 0.35], "O54": [0.76, 2.91, 8.04], "O60": [5.21, 2.86, 6.14], "O62": [10.14, 5.01, 6.4], "O63": [6.8, 9.67, 10.17], "O66": [0.89, 8.51, 8.0], "O68": [5.77, 5.11, 7.93], "O69": [1.77, 8.55, 0.05], "O71": [3.15, 1.4, 7.25], "O73": [6.29, 1.59, 8.77], "O75": [0.94, 8.76, 3.97], "O77": [9.81, 8.3, 2.23], "O80": [3.41, 8.75, 7.41], "O81": [6.59, 4.64, 4.38], "O83": [7.72, 6.25, 6.03], "O87": [10.14, 6.08, 0.64], "O88": [8.54, -0.06, 8.15], "O91": [6.75, 7.84, 8.33], "O92": [8.28, 2.76, 6.98], "O93": [5.62, 1.2, 1.4], "O95": [3.48, 4.2, 7.98], "O98": [5.2, 6.95, 6.03], "O99": [3.77, 6.85, 8.99], "O104": [9.19, 2.48, 9.27], "Sb105": [9.37, 6.74, 6.97]}}, {"charge": "−1", "unpaired_electrons": 1, "carriers": "on or beside the defect", "formation_energy_in_r2scan_ev": 9.35, "correction_included_in_hse06_ev": 0.0, "bonds_of_the_added_Sb": "O at 2.01, O at 2.03, O at 2.27, O at 2.50, Al at 2.78 Å", "atoms_with_most_spin": [{"atom": "Sb105", "spin": 0.46}, {"atom": "O62", "spin": 0.12, "from_the_added_atom_angstrom": 2.3, "bonds": "Al at 1.72, Al at 1.86, Sb at 2.27 Å"}], "unpaired_electrons_tried_in_either_method": [1], "starts": {"HSE06": 1, "r²SCAN": 29}, "largest_force_ev_per_angstrom": 0.042, "relaxed_positions_of_atoms_that_moved_over_0.15_angstrom": {"Al6": [7.97, 1.67, 8.35], "Al11": [9.48, 3.83, 7.8], "Al14": [10.02, 6.47, 9.68], "Al20": [4.48, 5.19, 9.21], "Al23": [9.57, 8.7, 3.96], "Al25": [6.42, 6.53, 7.21], "Al26": [7.94, 8.9, 8.96], "Mg30": [7.18, 9.36, 1.35], "Mg35": [1.91, 4.27, 9.1], "Mg37": [4.35, 4.88, 6.28], "O45": [9.13, 5.23, 8.83], "O49": [10.24, 7.94, 5.51], "O50": [7.1, 3.34, 1.86], "O54": [0.77, 2.9, 8.06], "O60": [5.2, 2.87, 6.12], "O62": [10.06, 4.86, 6.36], "O63": [6.82, 9.67, 10.14], "O68": [5.75, 5.1, 7.91], "O71": [3.15, 1.41, 7.24], "O73": [6.29, 1.61, 8.76], "O75": [0.96, 8.75, 3.92], "O77": [9.78, 8.34, 2.22], "O80": [3.4, 8.76, 7.42], "O81": [6.63, 4.63, 4.32], "O83": [7.74, 6.2, 6.02], "O87": [10.16, 6.11, 0.66], "O88": [8.57, 0.0, 8.21], "O91": [6.65, 7.83, 8.35], "O92": [8.26, 2.76, 6.99], "O93": [5.63, 1.18, 1.39], "O95": [3.47, 4.19, 7.99], "O98": [5.2, 6.94, 6.03], "O99": [3.75, 6.85, 8.98], "O104": [9.19, 2.52, 9.29], "Sb105": [9.37, 6.92, 7.01]}}]}